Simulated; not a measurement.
{"formula": "Bi2MgS4", "space_group": "R-3m", "property": "band gap", "method": {"name": "HSE06, without phonons or spin–orbit coupling, but for the values that name the coupling", "program": "dft", "known_error": "In our tests on 56 compounds of Tl, Pb or Bi, HSE06 without spin–orbit coupling missed the measured gap by 0.5 eV on average, and was usually too wide."}, "notes": ["The change that spin–orbit coupling makes to the gap is from HSE06 made self-consistent with it.", "In our tests on 16 gaps under 4 eV, HSE06 with the coupling was 0.2 eV narrower than measured on average, and it can be 1 eV narrower in an ionic crystal."], "caution": "The crystal's structure or ground state is in some doubt; see the notes after the results.", "values": {"band_gap_eV": 1.76, "gap_type": "direct", "valence_top_at": "Γ", "conduction_bottom_at": "Γ", "least_direct_gap_eV": 1.76, "band_gap_with_spin_orbit_eV": 1.07, "least_direct_gap_with_spin_orbit_eV": 1.07}, "structure": {"cell": {"a": 3.925, "c": 37.413}, "sites": [["Mg", "3a", 0, 0, 0], ["Bi", "6c", 0, 0, 0.4225], ["S", "6c", 0, 0, 0.1285], ["S", "6c", 0, 0, 0.2963]], "relaxed_in": "r²SCAN+rVV10", "starting_structure": "a guess, made by putting other elements into a structure that a learned potential had relaxed, and scaling its cell"}, "ground_state": {"method": "r²SCAN+rVV10", "program": "dft", "energy_above_hull_meV_per_atom": 48, "band_gap_eV": 1.5, "band_gap_with_spin_orbit_eV": 0.83, "magnetic_order": "none"}, "notes_on_the_results": {"notes": ["The remaining notes are on the crystal's structure and ground state.", "Another structure of this formula, one from OQMD in space group C2/m, lies 48 meV per atom below the crystal."]}, "run_times": {"this_property": ["HSE06 single point with band energies (7 atoms, 98 k-points, bands at 2 k-points): 13 s on 16 vCPUs (AMD EPYC).", "HSE06 single point (7 atoms, 25 k-points): 6 s on 16 vCPUs (AMD EPYC).", "HSE06+SOC single point (7 atoms, 25 k-points): 18 s on 16 vCPUs (AMD EPYC).", "Together these used 9.9 vCPU-minutes."]}}